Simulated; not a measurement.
{"what": "the N 1s and Si 2p XPS lines at a defect", "defect": "N in place of O", "place": "4.4 Å from the electrode's outer plane at interface 1, in the amorphous SiO₂", "stack": "amorphous SiO₂ between Ru(0001) electrodes with 1.1 more O per nm²", "model": "The clean cell has 185 atoms and an area of 95 Å², with sides of 9.8 and 9.8 Å. It repeats the electrode and the oxide with no vacuum, so it's a shorted capacitor with two interfaces, whose outer planes of metal are 21.1 Å apart. The electrode is 5 atomic planes of hcp Ru(0001). It has r²SCAN's lattice. The oxide has 1 O atom beyond its formula for each interface. The learned potential PET-MAD melted the oxide and cooled it over 19 ps to its bulk's density, with springs that kept the electrode whole, the silica fully bonded and the layers from mixing. r²SCAN took the lowest of 2 such stacks, tried 14 local disturbances on it (none of the last round lowered it by over 0.06 eV), and relaxed its atoms and period. A later switch of two bonds lowered it by 0.7 eV, and is included. It is one model, and a real interface has many structures. A barrier comes from a straight line through the oxide's inner potentials, extended towards the metal, though in a glass they can bend. ", "method": "XPS binding energies by ΔSCF in VASP 6.6.1, with plane waves to 420 eV and PAW potentials, in the meta-GGA r²SCAN, the meta-GGA LAK and the GGA PBEsol, each self-consistent. A binding energy is the total energy with one core electron taken from one atom, less the ground state's, with the atoms held. The valence electrons relax about the hole. The hole is spherical and has no spin, and the other core electrons are frozen, so there are no multiplets, spin–orbit splittings, satellites or widths. The structures were relaxed beforehand in our DFT code's r²SCAN. The runs have the one k-point (¼, ¼, 0), 0.2 eV of Gaussian smearing and no spin. The electron goes to the Fermi level, so the cell stays neutral. The hole's periodic images are removed by this study's own model of a Gaussian charge between grounded plates, with the oxide's calculated optical permittivity. The metal's electrons screen the hole, partly on its own atom, whose gain is counted in the bands within about 1 eV of the Fermi level. Holes are made only in the metal and within about 5.5 Å of it, since in so small a cell a further one and its images can pull the oxide's conduction band down to the Fermi level. The defect has the lowest form that a search found near its site, from starts that were built by rule or proposed by learned potentials. It's named as it was built, and its bonds show what it became. Only a few of the added and near atoms have a hole. Most near ones were picked for a bond to an added atom or for the largest change of their potential in our DFT code, so they aren't typical. The Fermi level sets its charge. Its own images are removed by that model too, with the static permittivity and a charge that is fitted to the far atoms' levels. The PAW files are N, O, Ru_sv and Si_GW. Where mixing didn't settle, a run went on by direct minimisation, and any error from FEXCP is that first try's.", "known_errors": "Against measurements, this study's HSE06 values (r²SCAN's at metals) were off on average by 0.32 eV (28.4%) in 55 shifts of atoms at interfaces or defects (with the right sign in 50 of the 51 of 0.3 eV or more), 0.33 eV (12.1%) in 16 shifts between layers (with the right sign in 16 of the 16 of 0.3 eV or more) and 0.42 eV (42% of a typical shift of 1 eV) in 38 lines counted from another element's or from a metal's Fermi level. Our marks are 25% with nine right signs in ten for each of the first two groups, and 0.5 eV for the third. By those, the first misses. Without GeO₂'s values, whose miss led us to change Ge's PAW file, the first group was 0.29 eV (26.6%) off, and the first misses. 49 more measured values have no calculated one. A measured peak's assignment to a bonding is itself often inferred, and some were measured on another shell, as Ga's and Ge's 3d. Of the shifts in the first two groups, Si's 36 were 0.20 eV (10.8%) off. As a test of the frozen core, HSE06's shifts between gas molecules were set against all-electron ΔSCF in PySCF: N 1s was, on average over 5 shifts, 0.07 eV (2%) off; Si 2p was, on average over 5 shifts, 0.26 eV (12%) too large. The oxide's binding energies include this model's interface dipole, and are probably too high: against 18 measurements, such stacks' barriers for electrons in our DFT code's HSE06 were 0.8 eV off on average (25%) with oxidised interfaces and 1.3 eV (42%) with stoichiometric ones, mostly too low. In r²SCAN, in two stacks on Ru, a 4 × 4 mesh of k-points lowered the metal's line by 0.12 to 0.13 eV, which can be most of a metal atom's shift, and six of the oxide's by up to 0.06 eV (6% of a shift of 1 eV). In four stacks, twice the area moved eight of the oxide's lines by −0.07 to +0.12 eV. It raised most those whose hole draws part of an electron into the oxide, as happens where the barrier is low. ", "conventions": "A shift is positive where the binding energy is higher, and counts from a layer's mean line in the clean stack: Si 2p from that of the amorphous SiO₂. A mean line is that of the layer's regular inner atoms, with their mean initial state and the mean screening of up to three of them. In the oxide they are those 3 to 5.5 Å from the metal, which screens them more than it would a thick film, and so unevenly that this zero is uncertain by a few tenths of an eV. A shift's initial-state part is that of the core's Kohn–Sham level in the ground state, and its final-state part is the rest, which comes from how the hole is screened. Each binding energy is calculated as a difference from the same line in a gas, and put on an absolute scale by the measured N 1s at 405.56 eV in NH₃ (as given in Huang, J. Chem. Theory Comput., 20, 7990, 2024) and Si 2p at 107.3 eV in SiH₄ (as given in Ozaki, arXiv:1607.05544, 2016). A shift uses no measured value. Bader charges are our DFT code's, in r²SCAN, without the hole. Atoms keep their numbers in the clean stack. A depth counts from the plane that divides two layers, which an interface's own atoms can lie on either side of. Added atoms follow the last. A change is an atom's binding energy with the defect, less its own in the clean stack. Places in Å count from the defect's centre, with z across the layers.", "mean_lines_of_the_clean_stack": [{"line": "Si 2p", "layer": "amorphous SiO₂", "inner_atoms": 11, "of_which_a_hole_counts_in_the_mean": 3, "shift_eV": "the zero", "standard_deviation_of_their_initial_state_shifts_in_PBEsol_eV": 0.17, "part of the line that is screening by the other layers, in the continuum model, eV": -0.45}], "the_same_atoms_in_the_clean_stack": [{"atom": "Si115", "place": "5.4 Å into the amorphous SiO₂ from the electrode's outer plane at interface 1", "bonds_angstrom": {"O172": 1.626, "O164": 1.627, "O92": 1.63, "O88": 1.639}, "bader_charge": 3.36, "parts_of_PBEsol's_shift_eV": {"initial_state": 0.16, "final_state": 0.09}, "Si 2p binding energy from the Fermi level, eV": {"r²SCAN": 103.94, "LAK": 104.15, "PBEsol": 103.6}, "its_gain_of_electrons_with_the_hole_in_r²SCAN": 0.04}, {"atom": "Si104", "place": "4.7 Å into the amorphous SiO₂ from the electrode's outer plane at interface 1", "bonds_angstrom": {"O184": 1.601, "O94": 1.605, "O172": 1.627, "O113": 1.648}, "bader_charge": 3.37, "Si 2p shift, eV": {"r²SCAN": -0.1, "LAK": -0.09, "PBEsol": -0.07}, "parts_of_PBEsol's_shift_eV": {"initial_state": -0.09, "final_state": 0.02}, "Si 2p binding energy from the Fermi level, eV": {"r²SCAN": 103.56, "LAK": 103.77, "PBEsol": 103.28}, "its_gain_of_electrons_with_the_hole_in_r²SCAN": 0.01}], "with_the_defect": [{"place": "4.4 Å into the amorphous SiO₂ from the electrode's outer plane at interface 1", "new_bonds_angstrom": {"Si104–N186": 1.65, "Si115–N186": 1.65}, "atoms_with_a_hole": [{"atom": "N186", "which": "added", "place": "4.4 Å into the amorphous SiO₂ from the electrode's outer plane at interface 1", "bonds_angstrom": {"Si104": 1.647, "Si115": 1.653}, "bond_angles_degrees": [135], "bader_charge": -2.14, "N 1s binding energy from the Fermi level, eV": {"r²SCAN": 394.24, "LAK": 394.32, "PBEsol": 394.48}, "its_gain_of_electrons_with_the_hole_in_r²SCAN": -1.13}, {"atom": "Si115", "which": "bonded to the added N", "place": "5.4 Å into the amorphous SiO₂ from the electrode's outer plane at interface 1", "bonds_angstrom": {"O92": 1.651, "N186": 1.653, "O164": 1.66, "O88": 1.668}, "bader_charge": 3.31, "Si 2p shift, eV": {"r²SCAN": -2.49, "LAK": -2.48, "PBEsol": -2.34}, "parts_of_PBEsol's_shift_eV": {"initial_state": -1.41, "final_state": -0.93}, "Si 2p binding energy from the Fermi level, eV": {"r²SCAN": 101.17, "LAK": 101.38, "PBEsol": 101.01}, "its_gain_of_electrons_with_the_hole_in_r²SCAN": -0.06, "change_eV": {"r²SCAN": -2.77, "LAK": -2.77, "PBEsol": -2.6}, "parts_of_PBEsol's_change_eV": {"initial_state": -1.57, "final_state": -1.03}}, {"atom": "Si104", "which": "bonded to the added N", "place": "4.6 Å into the amorphous SiO₂ from the electrode's outer plane at interface 1", "bonds_angstrom": {"O94": 1.628, "O184": 1.632, "N186": 1.647, "O113": 1.676}, "bader_charge": 3.32, "Si 2p shift, eV": {"r²SCAN": -2.74, "LAK": -2.74, "PBEsol": -2.57}, "parts_of_PBEsol's_shift_eV": {"initial_state": -1.63, "final_state": -0.94}, "Si 2p binding energy from the Fermi level, eV": {"r²SCAN": 100.92, "LAK": 101.12, "PBEsol": 100.78}, "its_gain_of_electrons_with_the_hole_in_r²SCAN": -0.07, "change_eV": {"r²SCAN": -2.65, "LAK": -2.65, "PBEsol": -2.49}, "parts_of_PBEsol's_change_eV": {"initial_state": -1.54, "final_state": -0.95}}], "near_atoms_angstrom": {"N186": [0.0, 0.0, 0.0], "Si104": [1.4, 0.85, 0.22], "Si115": [-0.97, -0.92, 0.98], "O92": [-2.41, 1.2], "O88": [-2.52, -0.94, 0.36], "O94": [1.95, 0.83, 1.75], "O184": [2.67, 0.26, -0.61], "O113": [1.29, 2.47, -0.2], "O164": [-1.33, -0.37, 2.51], "O142": [-0.32, 2.52, 1.87], "O167": [-2.73, 1.68, 0.64], "Si85": [0.35, 3.45, 0.66], "Si122": [-3.55, 0.31, 0.39], "Si157": [-1.84, 2.83, 1.3], "Si134": [2.0, 0.73, 3.33], "O76": [-1.19, 3.78, 0.09], "Si102": [-0.83, 0.02, 3.97]}, "PBEsol's initial-state changes of the near atoms' lines, with no hole, eV": {"Si104 2p": -1.54, "Si115 2p": -1.57, "O92 1s": -0.95, "O88 1s": -0.99, "O94 1s": -0.84, "O184 1s": -0.75, "O113 1s": -1.0, "O164 1s": -0.87, "O142 1s": -0.56, "O167 1s": -0.62, "Si85 2p": -0.72, "Si122 2p": -0.64, "Si157 2p": -0.54, "Si134 2p": -0.58, "O76 1s": -0.62, "Si102 2p": -0.56}}], "agreement_of_the_functionals_on_the_changes": {"margin": 0.1, "all methods": {"on_each_atom's_sign": {"agree": 2, "disagree": 0}, "on_each_pair's_order": {"agree": 1, "disagree": 0}}, "LAK against r²SCAN": {"on_each_atom's_sign": {"agree": 2, "disagree": 0}, "on_each_pair's_order": {"agree": 1, "disagree": 0}, "mean_difference": 0.0, "mean_absolute_difference_as_percent_of_the_mean_size": 0.0, "mean_absolute_difference_in_changes_between_atoms_as_percent_of_their_mean_size": 0.0}, "PBEsol against r²SCAN": {"on_each_atom's_sign": {"agree": 2, "disagree": 0}, "on_each_pair's_order": {"agree": 1, "disagree": 0}, "mean_difference": 0.165, "mean_absolute_difference_as_percent_of_the_mean_size": 6.1, "mean_absolute_difference_in_changes_between_atoms_as_percent_of_their_mean_size": 8.3}}, "median minutes for one hole on 32 CPUs, with each functional starting from the last one's orbitals": {"PBEsol": 12.2, "r²SCAN": 5.4, "LAK": 14.8}, "run_times": ["single points of the ground state in VASP, in PBEsol, then r²SCAN, then LAK, 2 runs (185 atoms): 1,596 to 3,720 s each on 32 vCPUs (AMD EPYC, Intel Xeon).", "single points with a core hole in VASP, in PBEsol, then r²SCAN, then LAK, 7 runs (185 atoms): 1,457 to 2,432 s each on 32 vCPUs (AMD EPYC, Intel Xeon)."]}